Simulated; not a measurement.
{"formula": "CsTl2InCl4", "space_group": "P2/m", "property": "refractive index and optical absorption", "method": {"name": "r²SCAN+rVV10 by independent particles, moved to HSE06's gap, without excitons, local fields, phonons or spin–orbit coupling", "program": "dft", "known_error": "In our tests on 54 crystals with direct gaps over 1.2 eV, it missed the refractive index measured below the gap by 3% on average, while Abbe numbers were about a quarter too high, and absorption near the edge was often only half the measured."}, "notes": ["If p, d or f levels of Tl form a band edge, spin–orbit coupling mixes them, which can shrink the spread between polarisations.", "The onsets share the error of HSE06's gap. In our tests on ten halides of Tl or Pb, HSE06 without spin–orbit coupling missed the measured gap by 0.3 eV on average, either way.", "In our tests on five halides of Tl or Pb, HSE06's gap with the coupling was 0.4 to 1.0 eV narrower than the measured one.", "Coordinates of k are in the reciprocal axes of the conventional cell.", "The remaining notes are on the crystal's structure and ground state.", "Without spin–orbit coupling, the gap in r²SCAN+rVV10 of a halide of Tl or Pb is typically about 10% too narrow.", "With spin–orbit coupling a gap in r²SCAN+rVV10 is usually too narrow, so it needn't be nearer the real one than the gap without."], "caution": "Some of these results are doubtful; see the notes after them.", "values": {"refractive_index_at_long_wavelengths": 1.98, "electronic_permittivity": 3.93, "refractive_index_at_589_nm": 2.07, "birefringence_at_long_wavelengths": 0.004, "birefringence_at_589_nm": 0.005, "abbe_number": 14, "onset_of_direct_absorption_at_1_per_μm_eV": 3.1, "onset_above_band_gap_eV": 0.04, "onset_of_direct_absorption_at_10_per_μm_eV": 3.79, "direct_absorption_at_589_nm_per_μm": 0, "efficiency_of_an_ideal_solar_cell_0.5_μm_thick_by_direct_absorption_percent": 3.4}, "structure": {"cell": {"a": 7.931, "b": 4.6, "c": 7.968, "beta": 109.52}, "sites": [["Cs", "1a", 0, 0, 0], ["Tl", "1f", 0, 0.5, 0.5], ["Tl", "1g", 0.5, 0, 0.5], ["In", "1e", 0.5, 0.5, 0], ["Cl", "2m", 0.2579, 0, 0.7444], ["Cl", "2n", 0.2654, 0.5, 0.2638]], "relaxed_in": "r²SCAN+rVV10", "starting_structure": "a calculated one from the Alexandria database"}, "ground_state": {"method": "r²SCAN+rVV10", "program": "dft", "energy_above_hull_meV_per_atom": 93, "magnetic_order": "none"}, "notes_on_the_results": {"notes": ["Every transition is moved up by 0.53 eV, which makes the least direct gap 3.06 eV, as in HSE06. That is also its band gap.", "The transition across r²SCAN+rVV10's least direct gap, at the zone-boundary point k = (0.5, 0.5, −0.5), is allowed: its Kane energy 2|p|²/m is 1.66 eV, as a mean over polarisations.", "Some polarisation reaches 1 per μm at 3.07 eV, and at 3.57 eV all of them do, a spread of 0.49 eV. The first polarisation lies along b and the last at 34° from c, 90° apart.", "Up to 10 eV, the mean ε₂, smoothed by 0.1 eV, has peaks of 2.9 at 4.5 eV, 6.1 at 6.0 eV and 4.1 at 8.1 eV.", "Sunlight (AM1.5G) offers 1.6 mA/cm² above the band gap of 3.06 eV, of which a film 500 nm thick on a mirror, with no reflection at its front, absorbs 1.3. With only the radiative loss of a perfect absorber with that gap, a film's efficiency would be 3.4%.", "Spin–orbit coupling, which is left out, narrows the least direct gap by 0.16 eV, and may move the onsets by as much."]}, "run_times": {"this_property": ["HSE06 single point with band energies (8 atoms, 45 k-points, bands at 3 k-points): 13 s on 16 vCPUs (Intel Xeon).", "r²SCAN+rVV10 single point with independent-particle optics (8 atoms, 54 k-points, 86 bands, k·p interpolation between the k-points): 76 s on 4 vCPUs (Intel Xeon).", "r²SCAN+rVV10 single point with independent-particle optics (8 atoms, 54 k-points, 1 k-point for the optics, 20 empty bands): 48 s on 4 vCPUs (Intel Xeon).", "Together these used 12 vCPU-minutes."]}}